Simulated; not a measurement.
{"material": "R3m NiS(11-20) on Pnnm Zr₂Se(100)", "family": "joints between two conductors", "design": {"substrate": "Zr2Se", "film": "NiS", "fit": 1}, "method": "One abrupt interface between two stoichiometric slabs in vacuum, at 0 K, with the film strained to the substrate. Indices are on the axes of each space group's standard setting. Each crystal was relaxed beforehand in r²SCAN+rVV10 in VASP. The learned potential PET-MAD ranked its faces and endings, and with D3 chose the arrangement, and but for magnetic metals and some other magnets set the film's thinning and inner displacements and each slab's far face, which DFT holds as they are. r²SCAN+rVV10 in our DFT code (PAW, 480 eV, dipole correction) relaxed up to 6 Å on each side of the interface, and the same atoms of each slab alone, for up to three pairs of endings. The values are those of the pair with the highest work of separation less the cost of its two cuts, which is the potential's less what the bare slabs gain in DFT.", "check_against_measurements": {"summary": "The works were compared with published values for 30 pairs. The 6 pairs of solid elements, whose values rest on estimated surface energies, were 0.27 J/m² off (root mean square), but the 24 of a metal on a carbide, nitride or boride, mostly measured as liquid drops and then raised by 28% (the median by which the solid metals' calculated surface energies exceed their liquids' measured surface tensions), were 1.3 J/m² too high on average, and their differences hardly beat predicting none (1.15 against 1.26 J/m²). The work functions of 41 faces, nearly all of elements, were 0.31 eV off, and 0.11 eV too low on average. Works between other compounds, and the distance, are unchecked. About a fifth of the library was added after this comparison: most of its magnets, ordered alloys and semimetals, every crystal of over 24 atoms, and those with Pr, Nd or a noble gas.", "properties": {"work of separation": {"bar": "missed, with an error in a change of 1.18 J/m², against a bar of 0.45 and 1.44 for predicting no change", "least_change_taken_as_resolved": "1.45 J/m²"}, "contact potential": {"bar": "missed, with an error in a change of 0.41 eV, against a bar of 0.30 and 0.82 for predicting no change", "least_change_taken_as_resolved": "0.45 eV"}}}, "warnings": ["Only those faces of Zr₂Se that have small cells were tried, so it may have one of lower energy.", "Nothing tests how far the two crystals would react in time, or whether this interface could be grown. Other faces, endings or oxygen contents can give very different values."], "caution": "Some of these results are doubtful; see the notes after them.", "substrate": {"formula": "Zr2Se", "space_group": "Pnnm", "lattice_lengths_A": [12.661, 15.819, 3.618], "face": "(100)", "cells_in_the_ending": 1, "outer_planes_before_relaxing": "Se, ZrSe at 0.8 Å, Zr at 1.3 Å, Zr at 1.7 Å (the cut goes through a plane of Se₂, and leaves it partly filled, with Se)", "on_the_relaxed_bare_face": "each element's outermost atom lies at a depth of 0.0 Å for Se and 0.9 Å for Zr", "bare_work_function_eV": 3.91}, "film": {"formula": "NiS", "space_group": "R3m", "lattice_lengths_A": [9.471, 9.471, 3.118], "face": "(11-20)", "cells_in_the_ending": 1, "outer_planes_before_relaxing": "Ni, S at 0.3 Å, S at 1.9 Å, Ni at 2.2 Å", "on_the_relaxed_bare_face": "each element's outermost atom lies at a depth of 0.0 Å for S and 0.7 Å for Ni", "note": "The lattice lengths are the unstrained crystal's, and the bare levels the strained film's.", "bare_work_function_eV": 5.62}, "fit": "7 cells of NiS(11-20) on 2 of Zr₂Se(100), with [1-105] along [001], in 114.5 Å² and 198 atoms; the film is strained by +0.0% and −4.1% in the plane and +1.7% along its normal", "values": {"work_of_separation_J_per_m2": 2.15, "shortest_distance_across_A": 2.41, "contact_potential_eV": 1.71}, "standard_errors": {}, "definitions": {"work_of_separation_J_per_m2": "The energy to part the interface into two relaxed slabs, with the film still strained.", "shortest_distance_across_A": "The shortest distance between an atom of the substrate and one of the film.", "contact_potential_eV": "The film's work function less the substrate's, on the bare faces that join."}, "search": ["the learned potential PET-MAD, with D3's dispersion, relaxed 48 placings of 3 pairs of endings, and has a work of separation of 2.12 J/m² for this one", "Zr₂Se ends, before relaxing and in one cell of its face, in Se, ZrSe at 0.8 Å, Zr at 1.3 Å, Zr at 1.7 Å (the cut goes through a plane of Se₂, and leaves it partly filled, with Se)", "NiS ends, before relaxing and in one cell of its face, in Ni, S at 0.3 Å, S at 1.9 Å, Ni at 2.2 Å"], "other_endings": ["in the same DFT with NiS ending in NiS, Ni at 1.2 Å, S at 1.6 Å, which ranks 0.29 J/m² behind: contact potential +1.38 eV and work of separation 1.85 J/m², with a bare work function of 5.29 eV for NiS and Ni–Se nearest across (its joined cell's furthest atom, of S, moved 2.28 Å; less sure, for a rearranged joined cell and the start of a reaction or of mixing)", "in the same DFT with NiS ending in S, Ni at 0.3 Å, NiS at 1.6 Å, Ni at 2.8 Å, which ranks 0.35 J/m² behind: contact potential +1.42 eV and work of separation 1.86 J/m², with a bare work function of 5.33 eV for NiS and Ni–Se nearest across (its joined cell's furthest atom, of S, moved 3.12 Å; less sure, for a rearranged joined cell and the start of a reaction or of mixing)"], "bonding": "shortest distance across 2.41 Å (Ni–Se, the film's atom first); contacts within 1.17 times their covalent radii and 0.7 Å of both atoms' shortest: Ni–Se 0.9 per nm² at 2.41 Å, S–Zr 12.2 per nm² at 2.46–3.14 Å, Ni–Zr 7.0 per nm² at 2.71–3.22 Å", "structure": {"cell_A": [[7.236, 0.0, 0.0], [0.0, 15.819, 0.0], [0.0, 0.0, 40.32]], "symbols": "Se Zr Se Zr Zr Zr Se Zr Zr Zr Zr Se Zr Zr Zr Se Zr Se Se Zr Se Zr Zr Zr Se Zr Zr Zr Zr Se Zr Zr Zr Se Zr Se Se Zr Se Zr Zr Zr Se Zr Zr Zr Zr Se Zr Zr Zr Se Zr Se Se Zr Se Zr Zr Zr Se Zr Zr Zr Zr Se Zr Zr Zr Se Zr Se Ni S Ni S S Ni Ni S Ni S S Ni Ni S Ni S S Ni Ni S Ni S S Ni Ni S Ni S S Ni Ni S Ni S S Ni Ni S Ni S S Ni Ni S Ni S S Ni Ni S Ni S S Ni Ni S Ni S S Ni Ni S Ni S S Ni Ni S Ni S S Ni Ni S Ni S S Ni Ni S Ni S S Ni Ni S Ni S S Ni Ni S Ni S S Ni Ni S Ni S S Ni Ni S Ni S S Ni Ni S Ni S S Ni Ni S Ni S S Ni Ni S Ni S S Ni", "substrate_atoms": 72, "positions_from_the_learned_potential_A": [[1.81, 9.11, 6.55], [7.23, 10.94, 7.42], [1.81, 5.48, 7.35], [7.23, 7.5, 7.91], [7.23, 14.64, 8.34], [1.81, 1.27, 8.7], [1.81, 12.53, 8.7], [7.23, 4.0, 8.78], [1.81, 9.63, 9.38], [1.81, 6.15, 10.13], [7.23, 11.91, 10.74], [1.81, 3.28, 10.7], [1.81, 14.56, 10.78], [0.0, 1.22, 11.22], [7.23, 8.29, 11.61], [1.81, 10.32, 12.05], [0.0, 4.69, 12.26], [0.0, 14.55, 12.83], [1.81, 6.65, 12.94], [1.81, 12.6, 13.51], [7.23, 2.41, 13.68], [1.8, 0.39, 14.1], [1.81, 9.1, 14.59], [7.23, 6.65, 15.01], [0.0, 11.16, 15.07], [1.82, 4.01, 14.99], [0.06, 14.09, 15.58], [0.05, 1.75, 16.35], [1.78, 11.88, 17.0], [0.03, 4.63, 16.94], [7.19, 9.26, 17.25], [1.83, 6.6, 17.73], [1.88, 15.42, 17.96], [0.03, 13.44, 18.34], [1.74, 3.2, 18.59], [7.14, 1.04, 18.99], [5.43, 9.11, 6.55], [3.62, 10.94, 7.42], [5.43, 5.48, 7.35], [3.62, 7.5, 7.91], [3.61, 14.64, 8.34], [5.43, 1.27, 8.7], [5.43, 12.53, 8.7], [3.62, 4.0, 8.78], [5.43, 9.63, 9.38], [5.42, 6.15, 10.13], [3.61, 11.91, 10.74], [5.43, 3.28, 10.7], [5.43, 14.56, 10.78], [3.62, 1.22, 11.22], [3.61, 8.29, 11.61], [5.42, 10.32, 12.05], [3.62, 4.69, 12.26], [3.62, 14.55, 12.83], [5.43, 6.65, 12.94], [5.43, 12.6, 13.51], [3.63, 2.4, 13.66], [5.44, 0.39, 14.15], [5.43, 9.1, 14.56], [3.61, 6.65, 15.04], [3.61, 11.16, 15.1], [5.42, 4.0, 15.04], [3.56, 14.09, 15.58], [3.62, 1.73, 16.3], [5.46, 11.98, 16.94], [3.58, 4.56, 17.02], [3.62, 9.27, 17.29], [5.37, 6.53, 17.76], [5.39, 15.34, 17.74], [3.57, 13.35, 18.29], [5.71, 3.35, 18.71], [3.82, 1.52, 18.95], [4.71, 7.97, 33.01], [5.69, 12.64, 33.77], [6.12, 11.02, 32.31], [6.52, 7.53, 31.96], [6.75, 11.46, 30.27], [3.82, 9.18, 29.92], [0.22, 9.99, 28.67], [5.65, 8.78, 28.67], [3.81, 9.2, 27.41], [6.81, 11.41, 27.05], [6.37, 7.95, 25.49], [6.36, 10.21, 25.07], [4.55, 9.28, 23.44], [6.15, 12.08, 23.85], [6.68, 10.38, 22.53], [6.01, 8.29, 22.18], [5.41, 10.32, 18.75], [2.22, 9.85, 20.44], [5.75, 14.75, 33.01], [6.72, 3.6, 33.77], [7.15, 1.98, 32.31], [0.32, 14.31, 31.96], [0.55, 2.42, 30.27], [4.85, 0.14, 29.92], [1.25, 0.95, 28.67], [6.69, 15.56, 28.67], [4.84, 0.16, 27.41], [0.61, 2.37, 27.05], [0.08, 14.87, 25.57], [0.14, 1.34, 25.18], [5.89, 15.63, 23.96], [7.2, 3.12, 23.8], [0.22, 1.18, 22.72], [0.13, 14.71, 22.42], [0.22, 3.5, 20.58], [4.52, 15.76, 20.58], [2.65, 10.23, 33.01], [3.62, 14.9, 33.77], [4.05, 13.28, 32.31], [4.45, 9.79, 31.96], [4.68, 13.72, 30.27], [1.75, 11.44, 29.92], [5.39, 12.25, 28.67], [3.59, 11.04, 28.67], [1.74, 11.46, 27.41], [4.74, 13.67, 27.05], [4.24, 10.28, 25.43], [4.29, 12.57, 25.11], [2.73, 11.17, 23.9], [4.1, 14.39, 23.87], [4.18, 12.69, 22.51], [3.55, 10.66, 21.95], [5.01, 13.69, 20.81], [6.82, 9.37, 20.26], [3.68, 1.19, 33.01], [4.65, 5.86, 33.77], [5.08, 4.24, 32.31], [5.49, 0.76, 31.96], [5.72, 4.68, 30.27], [2.78, 2.4, 29.92], [6.42, 3.21, 28.67], [4.62, 2.0, 28.67], [2.77, 2.42, 27.41], [5.78, 4.63, 27.05], [5.21, 1.28, 25.49], [5.35, 3.59, 25.11], [3.79, 2.1, 23.9], [5.14, 5.38, 23.7], [5.33, 3.44, 22.6], [5.27, 1.21, 22.23], [4.86, 5.26, 20.08], [1.85, 2.08, 21.09], [0.58, 12.49, 33.01], [1.55, 1.34, 33.77], [1.98, 15.54, 32.31], [2.39, 12.05, 31.96], [2.62, 0.16, 30.27], [6.92, 13.7, 29.92], [3.32, 14.51, 28.67], [1.52, 13.3, 28.67], [6.91, 13.72, 27.41], [2.67, 0.11, 27.05], [2.11, 12.51, 25.47], [2.26, 14.82, 25.16], [0.65, 13.36, 24.06], [2.02, 0.87, 23.98], [2.27, 14.81, 22.72], [0.61, 11.17, 20.78], [2.36, 15.73, 20.78], [6.72, 12.78, 21.77], [1.61, 3.45, 33.01], [2.59, 8.12, 33.77], [3.02, 6.5, 32.31], [3.42, 3.02, 31.96], [3.65, 6.94, 30.27], [0.72, 4.66, 29.92], [4.35, 5.47, 28.67], [2.55, 4.26, 28.67], [0.71, 4.68, 27.41], [3.71, 6.89, 27.05], [3.19, 3.57, 25.46], [3.26, 5.88, 25.06], [1.74, 4.37, 23.84], [3.06, 7.7, 23.57], [3.28, 5.75, 22.5], [3.07, 3.48, 22.23], [3.27, 8.0, 19.42], [7.23, 5.57, 20.13], [6.78, 5.71, 33.01], [0.52, 10.38, 33.77], [0.95, 8.76, 32.31], [1.35, 5.28, 31.96], [1.58, 9.2, 30.27], [5.88, 6.92, 29.92], [2.29, 7.73, 28.67], [0.49, 6.52, 28.67], [5.87, 6.94, 27.41], [1.64, 9.15, 27.05], [1.11, 5.74, 25.4], [1.29, 7.97, 25.11], [6.91, 6.64, 23.77], [1.04, 9.89, 23.99], [1.09, 8.24, 22.55], [1.12, 6.14, 21.97], [7.23, 7.56, 19.17], [5.2, 7.35, 20.43]], "relaxed_positions_A": [[1.81, 9.11, 6.55], [7.23, 10.94, 7.42], [1.81, 5.48, 7.35], [7.23, 7.5, 7.91], [7.23, 14.64, 8.34], [1.81, 1.27, 8.7], [1.81, 12.53, 8.7], [7.23, 4.0, 8.78], [1.81, 9.63, 9.38], [1.81, 6.15, 10.13], [7.23, 11.91, 10.74], [1.81, 3.28, 10.7], [1.81, 14.56, 10.78], [0.0, 1.22, 11.22], [7.23, 8.29, 11.61], [1.81, 10.32, 12.05], [0.0, 4.69, 12.26], [0.0, 14.55, 12.83], [1.81, 6.65, 12.94], [1.81, 12.6, 13.51], [7.23, 2.4, 13.68], [1.81, 0.39, 14.07], [1.81, 9.13, 14.59], [7.23, 6.67, 15.01], [0.01, 11.19, 15.06], [1.82, 4.03, 15.01], [0.06, 14.11, 15.59], [0.03, 1.77, 16.36], [1.77, 11.9, 17.01], [0.02, 4.62, 16.92], [7.2, 9.29, 17.29], [1.84, 6.56, 17.78], [1.89, 15.48, 17.98], [0.05, 13.49, 18.34], [1.73, 3.34, 18.66], [7.16, 1.13, 18.99], [5.43, 9.11, 6.55], [3.62, 10.94, 7.42], [5.43, 5.48, 7.35], [3.62, 7.5, 7.91], [3.61, 14.64, 8.34], [5.43, 1.27, 8.7], [5.43, 12.53, 8.7], [3.62, 4.0, 8.78], [5.43, 9.63, 9.38], [5.42, 6.15, 10.13], [3.61, 11.91, 10.74], [5.43, 3.28, 10.7], [5.43, 14.56, 10.78], [3.62, 1.22, 11.22], [3.61, 8.29, 11.61], [5.42, 10.32, 12.05], [3.62, 4.69, 12.26], [3.62, 14.55, 12.83], [5.43, 6.65, 12.94], [5.43, 12.6, 13.51], [3.63, 2.39, 13.67], [5.43, 0.39, 14.12], [5.43, 9.13, 14.57], [3.61, 6.66, 15.02], [3.61, 11.2, 15.1], [5.42, 4.02, 15.03], [3.57, 14.12, 15.58], [3.62, 1.78, 16.34], [5.47, 11.98, 16.98], [3.59, 4.57, 17.01], [3.65, 9.27, 17.33], [5.39, 6.53, 17.76], [5.41, 15.38, 17.76], [3.57, 13.39, 18.29], [5.66, 3.42, 18.71], [3.81, 1.55, 19.02], [4.67, 7.98, 33.05], [5.64, 12.65, 33.81], [6.07, 11.03, 32.35], [6.48, 7.54, 32.0], [6.71, 11.46, 30.31], [3.77, 9.18, 29.96], [0.18, 10.0, 28.71], [5.61, 8.79, 28.71], [3.76, 9.21, 27.45], [6.77, 11.42, 27.09], [6.25, 7.97, 25.45], [6.36, 10.27, 25.15], [4.74, 9.04, 23.79], [6.12, 12.1, 23.91], [6.53, 10.37, 22.57], [6.07, 8.23, 22.22], [5.41, 10.34, 18.81], [2.25, 9.74, 20.72], [5.7, 14.76, 33.05], [6.68, 3.61, 33.81], [7.11, 1.99, 32.35], [0.28, 14.32, 32.0], [0.5, 2.42, 30.31], [4.81, 0.15, 29.96], [1.21, 0.96, 28.71], [6.64, 15.57, 28.71], [4.8, 0.17, 27.45], [0.56, 2.38, 27.09], [0.04, 14.86, 25.61], [0.11, 1.34, 25.22], [5.84, 15.61, 23.99], [7.18, 3.11, 23.85], [0.2, 1.17, 22.77], [0.06, 14.71, 22.43], [0.12, 3.51, 20.65], [4.52, 15.72, 20.62], [2.6, 10.24, 33.05], [3.58, 14.91, 33.81], [4.01, 13.29, 32.35], [4.41, 9.8, 32.0], [4.64, 13.72, 30.31], [1.71, 11.44, 29.96], [5.35, 12.26, 28.71], [3.54, 11.05, 28.71], [1.7, 11.47, 27.45], [4.7, 13.68, 27.09], [4.22, 10.3, 25.54], [4.23, 12.61, 25.18], [2.74, 11.13, 23.99], [4.04, 14.38, 23.87], [4.24, 12.61, 22.63], [3.73, 10.52, 22.13], [4.98, 13.61, 20.85], [6.85, 9.39, 20.31], [3.64, 1.2, 33.05], [4.61, 5.87, 33.81], [5.04, 4.25, 32.35], [5.44, 0.76, 32.0], [5.67, 4.68, 30.31], [2.74, 2.41, 29.96], [6.38, 3.22, 28.71], [4.58, 2.01, 28.71], [2.73, 2.43, 27.45], [5.73, 4.64, 27.09], [5.17, 1.25, 25.51], [5.32, 3.56, 25.14], [3.76, 2.08, 23.93], [5.13, 5.35, 23.72], [5.32, 3.4, 22.62], [5.25, 1.19, 22.27], [4.91, 5.32, 20.13], [1.76, 2.05, 21.04], [0.54, 12.5, 33.05], [1.51, 1.35, 33.81], [1.94, 15.55, 32.35], [2.34, 12.06, 32.0], [2.57, 0.16, 30.31], [6.87, 13.7, 29.96], [3.28, 14.52, 28.71], [1.48, 13.31, 28.71], [6.87, 13.73, 27.45], [2.63, 0.12, 27.09], [2.06, 12.5, 25.5], [2.23, 14.8, 25.23], [0.6, 13.38, 24.1], [1.99, 0.87, 24.06], [2.17, 14.84, 22.82], [0.67, 11.15, 20.85], [2.36, 15.71, 20.86], [6.76, 12.73, 21.8], [1.57, 3.46, 33.05], [2.54, 8.13, 33.81], [2.97, 6.51, 32.35], [3.38, 3.02, 32.0], [3.61, 6.94, 30.31], [0.67, 4.66, 29.96], [4.31, 5.48, 28.71], [2.51, 4.27, 28.71], [0.66, 4.69, 27.45], [3.66, 6.9, 27.09], [3.16, 3.56, 25.5], [3.25, 5.83, 25.11], [1.7, 4.36, 23.87], [3.08, 7.64, 23.67], [3.27, 5.71, 22.56], [3.04, 3.43, 22.24], [3.23, 8.02, 19.48], [7.35, 5.59, 20.13], [6.74, 5.72, 33.05], [0.48, 10.39, 33.81], [0.91, 8.77, 32.35], [1.31, 5.28, 32.0], [1.54, 9.2, 30.31], [5.84, 6.92, 29.96], [2.24, 7.74, 28.71], [0.44, 6.53, 28.71], [5.83, 6.95, 27.45], [1.6, 9.16, 27.09], [1.09, 5.75, 25.46], [1.22, 8.01, 25.16], [6.91, 6.62, 23.81], [1.02, 9.9, 24.01], [1.11, 8.2, 22.63], [1.13, 6.1, 22.03], [7.21, 7.58, 19.18], [5.23, 7.43, 20.42]], "largest_force_eV_per_A": 0.104}, "notes_on_the_results": {"warnings": ["The joined cell has rearranged, moving an atom of Ni in NiS by 2.9 Å, and another search could end elsewhere.", "The crystals have begun to react or mix, and the values include that. These atoms have lost at least half of their shortest bonds to their own crystal, and are bonded to the other: 1 S of NiS (from Ni to Zr).", "Alone, the slab of NiS has rearranged, moving an atom of Ni by 1.3 Å. Its bare levels are that slab's, and the work is measured against it."]}, "run_times": ["structure search with the learned potential PET-MAD and D3 (198 atoms): 767 s on 16 vCPUs (AMD EPYC).", "r²SCAN+rVV10 relaxation of a slab in our DFT code, 7 runs (72 to 198 atoms): 230 to 2,712 s each on 16 vCPUs (Intel Xeon).", "r²SCAN+rVV10 single point of a slab in our DFT code, 3 runs (198 atoms): 228 to 374 s each on 60 vCPUs (AMD EPYC, Intel Xeon).", "r²SCAN+rVV10 single point of a slab in our DFT code, 4 runs (72 to 126 atoms): 115 to 300 s each on 16 vCPUs (AMD EPYC, Intel Xeon)."]}